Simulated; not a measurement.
{"formula": "Sr2MgBiSb", "space_group": "Cmc2_1", "property": "Mössbauer parameters", "of": {"nucleus": "121Sb"}, "method": {"name": "r²SCAN+rVV10", "program": "dft", "known_error": "In our tests its isomer shifts missed 16 measured ones by 0.5 mm/s on average, and its quadrupole couplings missed 83 measured ones of various elements, three of them Sb's, by 10% in the median."}, "notes": ["The parameters are for atoms at rest. Velocities are for the γ ray of 37.13 keV. The coupling is eQVzz, for the ground level's tabulated quadrupole moment Q of −543 mb (Stone, IAEA, INDC(NDS)-0833, 2021).", "The isomer shift is against InSb, from the density at the nucleus by a straight line that is fitted to the measured shifts of 16 sites. In our tests that line put InSb itself at +0.47 mm/s, and not at zero. How well it ranks similar crystals hasn't been tested.", "Spin–orbit coupling is left out, which can move the gradients at and beside Bi and Sb. In our tests it moved some heavy elements' by next to nothing, and Bi's in Bi₂Se₃ by over half.", "The remaining notes are on the crystal's structure and ground state.", "Without spin–orbit coupling, the gap in r²SCAN+rVV10 of a compound of Pb, Bi or Po can be far wider than the real one, as it is in PbTe and Bi₂Te₃.", "With spin–orbit coupling a gap in r²SCAN+rVV10 is usually too narrow, so it needn't be nearer the real one than the gap without."], "structure": {"cell": {"a": 4.802, "b": 17.878, "c": 8.069}, "sites": [["Sr", "4a", 0, 0.0297, 0], ["Sr", "4a", 0, 0.2056, 0.3367], ["Mg", "4a", 0, 0.4046, 0.1571], ["Bi", "4a", 0, 0.4336, 0.7879], ["Sb", "4a", 0, 0.1708, 0.7431]], "relaxed_in": "r²SCAN+rVV10", "starting_structure": "a calculated one from the Open Quantum Materials Database"}, "values": {"sites": {"Sb": {"isomer_shift_mm_per_s": 1.34, "quadrupole_coupling_mm_per_s": 3.9, "Vzz_1e21_V_per_m2": -8.9, "asymmetry": 0.13, "Vzz_axis": "at 83° to its shortest bond (to Mg)"}}}, "ground_state": {"method": "r²SCAN+rVV10", "program": "dft", "energy_above_hull_meV_per_atom": 1, "magnetic_order": "none"}, "notes_on_the_results": {"notes": ["By Löwdin's projections, Sb's valence shell holds 1.57 s and 4.37 p electrons, of which the p orbital along the axis of Vzz holds 1.48 electrons, and the two across it 1.44 each on average. These counts move charge from anions to cations, so they compare only between sites with like neighbours, and to about 0.03 electron. In our tests an imbalance of under 0.2 electron followed the gradient poorly. In a few test crystals an s electron was worth about −19 mm/s of shift, and a p electron +1."]}, "run_times": {"this_property": ["r²SCAN+rVV10 single point with electric field gradients (10 atoms, 144 k-points): 47 s on 4 vCPUs (AMD EPYC).", "r²SCAN+rVV10 single point (10 atoms, 144 k-points): 58 s on 4 vCPUs (AMD EPYC).", "Together these used 7.0 vCPU-minutes."]}}